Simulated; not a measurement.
{"series": "Permittivity and gap: a (001) superlattice of anatase TiO₂ and another oxide, with 3 and 1 planes of cations in turn, stress-free", "what_changes": "that oxide", "about": "These values are gathered from the members' own records, and the series may have further members that aren't given here. A pair of members is compared in the methods that have both. The methods disagree on it if two put it in opposite orders, each by more than any stated margin, and it's otherwise too close to tell if one is within that margin. Signs are counted likewise. A percentage is null where the mean size is within the margin. Agreement between methods doesn't show that they're right.", "quantities": [{"quantity": "1000 over the static permittivity normal to the layers", "methods_and_checks": ["DFT in VASP at 0 K, in small ordered cells, from structures that the learned potential PET-MAD proposed. Each functional has its own relaxations. A ferroelectric cell's permittivity is that of one frozen domain. So a dopant or strain that makes it more polar can lower it here, and yet raise it at room temperature, by bringing the Curie point nearer. No such permittivity has a check against measurements. Of the checks against measurements that bear on such cells, r²SCAN+rVV10 passed 1 and missed 2, as the members' records say. None was of a superlattice."], "members": [{"member": "GeO₂", "r²SCAN+rVV10": 57.0, "PBEsol": 54.9}, {"member": "HfO₂", "note": "By formal charges, its ions' shifts give a polarisation in µC/cm² of 3.1 in r²SCAN+rVV10, 3.7 in PBEsol and 0 in the LDA. Its own record lists a doubt.", "r²SCAN+rVV10": 44.6, "PBEsol": 42.4}, {"member": "SiO₂", "note": "By formal charges, its ions' shifts give a polarisation in µC/cm² of 2 in r²SCAN+rVV10, 1.8 in PBEsol and 1.9 in the LDA.", "r²SCAN+rVV10": 68.9, "PBEsol": 66.4}, {"member": "SnO₂", "r²SCAN+rVV10": 54.9, "PBEsol": 53.4}, {"member": "ZrO₂", "note": "By formal charges, its ions' shifts give a polarisation in µC/cm² of 3.8 in r²SCAN+rVV10, 4.2 in PBEsol and 1.9 in the LDA. Its own record lists a doubt.", "r²SCAN+rVV10": 41.9, "PBEsol": 39.8}], "agreement": {"margin": 0.6, "all methods": {"on_each_member's_sign": {"agree": 5, "disagree": 0}, "on_each_pair's_order": {"agree": 10, "disagree": 0}}, "PBEsol against r²SCAN+rVV10": {"on_each_member's_sign": {"agree": 5, "disagree": 0}, "on_each_pair's_order": {"agree": 10, "disagree": 0}, "mean_difference": -2.08, "mean_absolute_difference_as_percent_of_the_mean_size": 3.9, "mean_absolute_difference_in_changes_between_members_as_percent_of_their_mean_size": 3.2}}}, {"quantity": "1000 over the mean static permittivity"}, {"quantity": "the permittivity between fields of ±1 MV/cm normal to the layers", "methods_and_checks": ["DFT in VASP at 0 K, in small ordered cells, from structures that the learned potential PET-MAD proposed. Each functional has its own relaxations. Of the checks against measurements that bear on such cells, r²SCAN+rVV10 passed none and missed 1, as the members' records say. None was of a superlattice."], "members": [{"member": "GeO₂", "r²SCAN+rVV10": 17.7, "PBEsol": 18.2}, {"member": "HfO₂", "note": "Its own record lists a doubt.", "r²SCAN+rVV10": 22.5, "PBEsol": 23.7}, {"member": "SiO₂", "r²SCAN+rVV10": 14.5, "PBEsol": 15.0}, {"member": "SnO₂", "r²SCAN+rVV10": 18.2, "PBEsol": 18.7}, {"member": "ZrO₂", "note": "Its own record lists a doubt.", "r²SCAN+rVV10": 23.9, "PBEsol": 25.2}], "agreement": {"margin": 0.7, "all methods": {"on_each_member's_sign": {"agree": 5, "disagree": 0}, "on_each_pair's_order": {"agree": 9, "disagree": 0, "too_close_to_tell": 1}}, "PBEsol against r²SCAN+rVV10": {"on_each_member's_sign": {"agree": 5, "disagree": 0}, "on_each_pair's_order": {"agree": 9, "disagree": 0, "too_close_to_tell": 1}, "mean_difference": 0.8, "mean_absolute_difference_as_percent_of_the_mean_size": 4.1, "mean_absolute_difference_in_changes_between_members_as_percent_of_their_mean_size": 9.7}}}, {"quantity": "the gap, in eV", "methods_and_checks": ["DFT in VASP at 0 K, in small ordered cells, from structures that the learned potential PET-MAD proposed. Each functional has its own relaxations, but for the hybrids and any G₀W₀, which are on the r²SCAN+rVV10 structures. Of the checks against measurements that bear on such cells, HSE06 passed 1 and missed none, as the members' records say. None was of a superlattice."], "members": [{"member": "GeO₂", "r²SCAN+rVV10": 2.4, "PBEsol": 2.04, "HSE06": 3.61, "dielectric-dependent hybrid": 3.55}, {"member": "HfO₂", "note": "Its own record lists a doubt.", "r²SCAN+rVV10": 2.54, "PBEsol": 2.16, "HSE06": 3.69, "dielectric-dependent hybrid": 3.69}, {"member": "SiO₂", "r²SCAN+rVV10": 2.45, "PBEsol": 2.13, "HSE06": 3.66, "dielectric-dependent hybrid": 3.69}, {"member": "SnO₂", "r²SCAN+rVV10": 2.52, "PBEsol": 2.14, "HSE06": 3.69, "dielectric-dependent hybrid": 3.66}, {"member": "ZrO₂", "note": "Its own record lists a doubt.", "r²SCAN+rVV10": 2.55, "PBEsol": 2.17, "HSE06": 3.71, "dielectric-dependent hybrid": 3.68}], "agreement": {"margin": 0.02, "all methods": {"on_each_member's_sign": {"agree": 5, "disagree": 0}, "on_each_pair's_order": {"agree": 4, "disagree": 5, "too_close_to_tell": 1}}, "PBEsol against r²SCAN+rVV10": {"on_each_member's_sign": {"agree": 5, "disagree": 0}, "on_each_pair's_order": {"agree": 7, "disagree": 0, "too_close_to_tell": 3}, "mean_difference": -0.364, "mean_absolute_difference_as_percent_of_the_mean_size": 14.6, "mean_absolute_difference_in_changes_between_members_as_percent_of_their_mean_size": 35.9}, "HSE06 against r²SCAN+rVV10": {"on_each_member's_sign": {"agree": 5, "disagree": 0}, "on_each_pair's_order": {"agree": 7, "disagree": 0, "too_close_to_tell": 3}, "mean_difference": 1.18, "mean_absolute_difference_as_percent_of_the_mean_size": 47.4, "mean_absolute_difference_in_changes_between_members_as_percent_of_their_mean_size": 43.6}, "dielectric-dependent hybrid against r²SCAN+rVV10": {"on_each_member's_sign": {"agree": 5, "disagree": 0}, "on_each_pair's_order": {"agree": 4, "disagree": 1, "too_close_to_tell": 5}, "mean_difference": 1.16, "mean_absolute_difference_as_percent_of_the_mean_size": 46.6, "mean_absolute_difference_in_changes_between_members_as_percent_of_their_mean_size": 59.0}}}]}